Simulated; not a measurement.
{"formula": "AgHg2AlSe4", "space_group": "I-42m", "property": "lattice thermal conductivity", "of": {"temperature_K": 600}, "method": {"name": "the phonons' Boltzmann equation with three-phonon, four-phonon and isotope scattering, and wave-like tunnelling between branches, on forces from r²SCAN+rVV10", "program": "The DFT code, phono3py 4.13 and FourPhonon 1.3, with our own scripts for the force constants", "known_error": "In our tests near 300 K, some in PBEsol, crystals that were too anharmonic for this method or had imaginary modes came out at 0.3 to 4 times the measured value."}, "notes": ["The crystal is taken as perfectly ordered, and any mixing of its elements on one kind of site, as in a solid solution, would usually lower the conductivity, and greatly if their masses differ widely.", "Wavevectors q are in the reciprocal axes of the conventional cell.", "The values leave out spin–orbit coupling.", "The remaining notes are on the crystal's structure and ground state.", "r²SCAN+rVV10 puts Cu's and Ag's filled d levels too high, so such a compound's gap is typically 0.6 to 1.1 eV too narrow, and can close."], "caution": "Some of these results are doubtful; see the notes after them.", "values": {"conductivity_W_per_m_K": null}, "structure": {"cell": {"a": 6.065, "c": 11.549}, "sites": [["Ag", "2a", 0, 0, 0], ["Hg", "4d", 0, 0.5, 0.25], ["Al", "2b", 0, 0, 0.5], ["Se", "8i", 0.233, 0.233, 0.3857]], "relaxed_in": "r²SCAN+rVV10", "starting_structure": "a calculated one from the Alexandria database"}, "ground_state": {"method": "r²SCAN+rVV10", "program": "dft", "energy_above_hull_meV_per_atom": 17, "magnetic_order": "none"}, "notes_on_the_results": {"notes": ["The conductivity isn't settled, since in displacements as large as thermal motion's at 600 K the cubic forces are 35.5% of the harmonic ones, and we trust force constants of the lattice at rest only up to 30%. The fitted force constants give no imaginary phonon.", "Its phonons' widths are on average 35.6% of their frequencies, counting none as over 100%, where we trust this perturbation theory only up to 8%. Without four-phonon scattering, whose calculated rates are unsure once they are so high, the mean width would be 14.8%. The solution itself came to 0.28 W/(m K), as a mean over directions. That and the figures below may be far off, and count as no values. In our tests, crystals that were too anharmonic mostly came out at 0.4 to 0.9 times their measured conductivities, but CuI at 4 times. The force constants were fitted to the forces in 140 randomly displaced supercells, with Born charges found by perturbation theory with r²SCAN.", "By direction, the solution came to 0.29 W/(m K) in the plane of a and b, and 0.24 along c.", "The heat capacity is 1.54 MJ/(m³ K). In displacements as large as classical thermal motion's, the cubic forces are 36% of the harmonic ones. The strongest bonds set that figure, which says little of a loosely held atom. Over all the modes, most of which carry little heat, the phonons' widths are on average 35.6% of their frequencies, and would be 14.8% without four-phonon scattering. Four-phonon collisions make 60% of the scattering of those that carry the heat.", "Half of the heat is carried by phonons below 53 cm⁻¹, and nine tenths below 124, in a spectrum that reaches 363 and whose widest gap runs from 206 to 330. Half is carried by free paths of over 0.51 nm, in modes that hold 2.8% of the heat capacity. Half is carried by phonons that are faster than 0.98 km/s, and half by those that live longer than 0.46 ps. These medians follow whichever modes still carry the heat, so more scattering can raise them.", "By frequency, in steps of 20 cm⁻¹ from zero, the shares of the heat are 19, 22, 18, 24, 3, 3, 2, 2 and 3%, with 4% above 180. By branch, counted from the lowest at each wavevector, the first 6 carry 11, 7, 5, 3, 4 and 13%, and the other 18 together 57%.", "These are the 8 modes with the largest shares of the heat on this mesh of 1,210 wavevectors, each with its number of equivalent wavevectors, its frequency, speed and lifetime, and their joint share: branch 6 at q = (1/11, 0, 1/5), ×8, 25 cm⁻¹, 2.9 km/s, 1.1 ps, 4.2%; branch 1 at q = (1/11, 0, 1/5), ×8, 8 cm⁻¹, 0.98 km/s, 5.2 ps, 2.4%; branch 6 at q = (1/11, 1/11, 1/5), ×8, 32 cm⁻¹, 2.6 km/s, 0.58 ps, 1.8%; branch 6 at q = (1/11, 1/11, 0), ×4, 24 cm⁻¹, 2.6 km/s, 1.00 ps, 1.6%; branch 9 at q = (2/11, 1/11, 2/5), ×16, 63 cm⁻¹, 2.0 km/s, 0.51 ps, 1.3%; branch 9 at q = (2/11, 1/11, 3/5), ×16, 69 cm⁻¹, 1.9 km/s, 0.51 ps, 1.3%; branch 2 at q = (1/11, 0, 0), ×4, 8 cm⁻¹, 1.6 km/s, 2.0 ps, 1.2%; branch 1 at q = (2/11, 0, 1/5), ×8, 13 cm⁻¹, 1.2 km/s, 2.1 ps, 1.2%. The modes nearest Γ also stand for the longer waves that the mesh misses, so their shares, and those of the lowest frequencies, depend on the mesh. The four-phonon rates are sampled at random, so the lifetime and share of a mode that is scattered mostly that way can be far off.", "It would be 50% higher without four-phonon scattering, the same with one isotope of each element, and the same by relaxation times, which treat every collision as resisting the flow. Tunnelling between modes gives 84% of it, or 0.23 W/(m K), which is left out of the shares of the heat above. In grains of 100 nm, whose walls scatter every phonon, it is 0.28 W/(m K), or 100% as much. Of the heat in those grains, tunnelling aside, half is carried below 53 cm⁻¹ and nine tenths below 125, and the lowest three branches carry 23%. With the bulk crystal's tunnelling, the conductivity within such a grain is 0.29 W/(m K) along a, 0.29 along b and 0.24 along c. Tunnelling isn't calculated again for the mean values without four-phonon scattering, with one isotope of each element and in grains, but is held at 0.23 W/(m K).", "By the fitted force constants, the lowest optical mode at Γ is 14 cm⁻¹, moving the atoms mostly perpendicular to c, with 37% of its kinetic energy on Hg, 36% on Ag and 25% on Se; and the lowest mode of the waves that double the cell, at the zone-boundary point q = (0, 0, 1), is 5 cm⁻¹, moving the atoms mostly along c, with 85% of its kinetic energy on Hg and 15% on Se. Under 40 cm⁻¹ the fit can be off by tens of cm⁻¹, and can hide a weak instability.", "At 600 K its phonons are strongly damped. Heat then also shifts their frequencies, which is left out, and can change the value by a third or more.", "Its harmonic spectrum, by frozen waves, leaves it unsettled whether any mode is imaginary. The lowest came out at 3i cm⁻¹ at the zone-boundary point q = (0, 0, 1)."]}, "run_times": {"this_property": ["Drawing of randomly displaced supercells: 1 s on 4 vCPUs (AMD EPYC).", "r²SCAN+rVV10 single point, 144 runs: from 16 s (32 atoms, 16 k-points) to 91 s (40 atoms, 60 k-points) on 16 vCPUs (AMD EPYC), summing to 73 min.", "r²SCAN DFPT permittivity and Born charges with their ground state (8 atoms, 200 k-points, further k-points of its own for the field's response): 31 s on 16 vCPUs (AMD EPYC).", "phono3py and FourPhonon, phonon Boltzmann transport with three-phonon scattering and randomly sampled four-phonon processes, after a fit of force constants to given forces (8 atoms, 1,210 three-phonon q-points): 2.5 min on 16 vCPUs (Intel Xeon).", "Together these used 20 vCPU-hours."]}}